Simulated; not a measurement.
{"formula": "Ti5Ru4Ga", "space_group": "P4/mmm", "property": "Bader charges", "method": {"name": "r²SCAN, with Bader's analysis of the density", "program": "our DFT code", "known_error": "In our tests on over 100 crystals, our DFT code's and VASP's mean charges of an element differed by 0.01 e in the median, and by about 0.3 e at most, in perchlorates, where our DFT code's match a calculation with all the electrons."}, "notes": ["Sites are numbered by element in the order of the structure's list, and are given only where an element's atoms differ by 0.05 e or more.", "A Bader charge is not an oxidation state: in a salt it's usually smaller, and in an alloy it also counts how the atoms share the space.", "Our own script averages the atoms' charges, and gives any maximum of the density on a bond between two like atoms of a non-metal or metalloid to those atoms.", "Electrons between the atoms, as in an electride, count as an atom's unless the density has a maximum there."], "structure": {"cell": {"a": 3.086, "c": 15.35}, "sites": [["Ti", "1a", 0, 0, 0], ["Ti", "2g", 0, 0, 0.1977], ["Ti", "2g", 0, 0, 0.3936], ["Ru", "2h", 0.5, 0.5, 0.0994], ["Ru", "2h", 0.5, 0.5, 0.2986], ["Ga", "1d", 0.5, 0.5, 0.5]], "relaxed_in": "r²SCAN", "starting_structure": "a calculated one from the Alexandria database"}, "values": {"mean_charges_e": {"Ti": 1.38, "Ru": -1.47, "Ga": -1.0}, "charges_of_unlike_sites_e": {"Ti1": 1.45, "Ti2": 1.44, "Ti3": 1.28}, "mean_basin_volumes_Å3": {"Ti": 9.6, "Ru": 19.9, "Ga": 18.8}}, "ground_state": {"method": "r²SCAN", "program": "our DFT code", "energy_above_hull_meV_per_atom": 34, "magnetic_order": "none"}, "run_times": {"this_property": ["Our DFT code, r²SCAN single point with Bader charges (10 atoms, 576 k-points): 22 s on 4 vCPUs (AMD EPYC)."]}}